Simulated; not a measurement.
{"formula": "YSc5Sb6", "space_group": "C2/m", "property": "Mössbauer parameters", "of": {"nucleus": "121Sb"}, "method": {"name": "r²SCAN+rVV10", "program": "dft", "known_error": "In our tests its isomer shifts missed 16 measured ones by 0.5 mm/s on average, and its quadrupole couplings missed 83 measured ones of various elements, three of them Sb's, by 10% in the median."}, "notes": ["The parameters are for atoms at rest. Velocities are for the γ ray of 37.13 keV. The coupling is eQVzz, for the ground level's tabulated quadrupole moment Q of −543 mb (Stone, IAEA, INDC(NDS)-0833, 2021). A site's number counts its element's sites in the structure's order.", "The isomer shift is against InSb, from the density at the nucleus by a straight line that is fitted to the measured shifts of 16 sites. In our tests that line put InSb itself at +0.47 mm/s, and not at zero. How well it ranks similar crystals hasn't been tested.", "Spin–orbit coupling is left out, which can move the gradients at and beside Sb. In our tests it moved some heavy elements' by next to nothing, and Bi's in Bi₂Se₃ by over half."], "caution": "Some of these results are doubtful; see the notes after them.", "structure": {"cell": {"a": 7.246, "b": 12.545, "c": 7.251, "beta": 109.49}, "sites": [["Y", "2a", 0, 0, 0], ["Sc", "2d", 0, 0.5, 0.5], ["Sc", "4g", 0, 0.3323, 0], ["Sc", "4h", 0, 0.1629, 0.5], ["Sb", "4i", 0.2582, 0, 0.747], ["Sb", "8j", 0.2433, 0.3289, 0.7437]], "relaxed_in": "r²SCAN+rVV10", "starting_structure": "a calculated one from the Alexandria database"}, "values": {"sites": {"Sb1": {"isomer_shift_mm_per_s": 1.33, "quadrupole_coupling_mm_per_s": 1.36, "Vzz_1e21_V_per_m2": -3.1, "asymmetry": 0.06, "Vzz_axis": "along its bonds to Sc and Y"}, "Sb2": {"isomer_shift_mm_per_s": 1.31, "quadrupole_coupling_mm_per_s": 1.29, "Vzz_1e21_V_per_m2": -2.93, "asymmetry": 0.17, "Vzz_axis": "along its bonds to Sc and Y"}}, "mean_isomer_shift_mm_per_s": 1.32}, "ground_state": {"method": "r²SCAN+rVV10", "program": "dft", "energy_above_hull_meV_per_atom": 9, "magnetic_order": "none"}, "notes_on_the_results": {"notes": ["At Sb1, a coarser mesh of k-points changes the quadrupole coupling by 0.08 mm/s.", "At Sb2, a coarser mesh of k-points changes the quadrupole coupling by 0.08 mm/s.", "By Löwdin's projections, Sb1's valence shell holds 1.59 s and 4.07 p electrons, of which the p orbital along the axis of Vzz holds 1.36 electrons, and the two across it 1.36 each on average; Sb2's valence shell holds 1.60 s and 4.07 p electrons, of which the p orbital along the axis of Vzz holds 1.36 electrons, and the two across it 1.35 each on average. These counts move charge from anions to cations, so they compare only between sites with like neighbours, and to about 0.03 electron. In our tests an imbalance of under 0.2 electron followed the gradient poorly. In a few test crystals an s electron was worth about −19 mm/s of shift, and a p electron +1."]}, "run_times": {"this_property": ["r²SCAN+rVV10 single point with electric field gradients, 2 runs (12 atoms): 17 s (288 k-points) and 27 s (600 k-points) on 16 vCPUs (AMD EPYC).", "r²SCAN+rVV10 single point (12 atoms, 288 k-points): 20 s on 16 vCPUs (AMD EPYC).", "Together these used 17 vCPU-minutes."]}}